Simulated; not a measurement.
{"material": "Rh on CdZnTe₂(110)", "family": "semiconductors under one contact", "design": {"semiconductor": "CdZnTe2", "face": "(110)", "contact": "Rh"}, "name": "Rh on CdZnTe₂(110)", "semiconductor": "CdZnTe2", "semiconductor_face": "(110)", "contact": "Rh", "contact_structure": "fcc", "contact_space_group": "Fm-3m", "spin": "none, so any magnetic order is left out", "terminating_element": null, "segregated_element": null, "method": "Periodic cells of alternating semiconductor and contact, each with two interfaces and its own orientation of the contact, which takes the strain. The learned potential PET-MAD chose each cell's endings and arrangement. Our DFT code then relaxed all but the semiconductor's middle in r²SCAN (PAW, 480 eV). A barrier joins r²SCAN's Fermi level to the bulk's HSE06 band edges through the electrostatic potential in that middle, with spin–orbit coupling in the valence edge. It and the interface energy are means of the cell's two interfaces. The interface energy is against the bulk semiconductor and the strained contact, whose strain energy is the learned potential's, at the chemical potentials given, which are in the middle of any range that is left free, and against the pure element for any added atoms. That with no reservoir has each cell at the potentials that favour it least, of those that the two crystals allow with the difference between the two mixed elements held as given. A relaxation has settled once its forces are under 0.12 eV/Å and the next step promises under 0.03 eV, or once they are under 0.35 eV/Å and two steps have gained under 0.03 eV.", "check_against_measurements": {"summary": "The calculated electron barriers were compared with 84 published values, for cleanly laid metals and a few silicides on 16 semiconductors, and their difference between two semiconductors under one contact was 0.42 eV off (root mean square), or 0.38 eV without two partly finished cases. Diamond, SiC, GaN and ZnO were then set aside, as their barriers had been 0.6 to 1.2 eV off in separate checks of changing the contact, and on the other eleven it was 0.30 eV off, against 0.58 eV for predicting none, with barriers that were 0.16 eV too low on average, and nearly 0.4 eV on ZnS, ZnTe and CdTe. The difference between two contacts on one III–V crystal was worse than predicting none, and so was that between two nitrides or other such compounds on Si or Ge. On Ge, counting a later comparison, six of the seven contacts that were calculated under 0.35 eV measure 0.49 to 0.60. The ordered alloys, InAs, GaSb, AlSb, AlP, BP, BAs, BeTe, CdSe, the polar faces of CdS, compound contacts on any of these but Si and Ge, hole barriers, interface energies and the effect of changing the face are unchecked.", "properties": {"electron barrier": {"bar": "missed, with an error in a change of 0.42 eV, against a bar of 0.40 and 1.50 for predicting no change, once two partly finished cases are counted", "least_change_taken_as_resolved": "0.45 eV"}}, "failed": {"a barrier's change between two contacts on one III–V crystal": "an error in a change of 0.22 eV, against a bar of 0.40 and 0.17 for predicting no change", "a barrier's change between two nitrides or other such compounds on Si or Ge": "an error in a change of 0.36 eV, against a bar of 0.40 and 0.26 for predicting no change"}}, "notes": ["every interface is clean and at 0 K; the search lets the outer 3 to 4 Å of each crystal mix, which for a reactive metal can take up most or all of the contact, as that may be only 11 Å thick", "the search is short and can miss the lowest arrangement, and the barriers have no image lowering or band bending", "the k-mesh is shifted to leave out the zone's centre, so states at a band's very edge aren't sampled; a negative barrier means that the Fermi level lies in the band, and its size is rough", "VASP supplied the band edges' small steps from the k-mesh to the true extrema, and the spin–orbit shift", "the two mixed elements' chemical potentials differ as the energies of formation of CdTe and ZnTe do, or as nearly as the contact allows", "CdZnTe₂ is an ordered crystal, which stands for the alloy with equal parts", "a parent compound's calculated gap is 0.2 to 0.4 eV too narrow, so this crystal's is probably narrower than the real alloy's"], "caution": "Some of these results are doubtful; see the notes after them.", "electron_barrier_eV": 0.61, "hole_barrier_eV": 0.87, "hse06_band_gap_eV": 1.48, "interface_energy_J_per_m2": 0.83, "interface_energy_with_no_reservoir_J_per_m2": 0.88, "values_are": "means over the cells", "cells_without_a_result": 0, "barrier_standard_error_eV": 0.08, "barrier_standard_error_is": "from the 0.14 eV by which such a contact's cells usually scatter", "chemical_potentials_against_the_elements_eV": {"Cd": -0.56, "Zn": -0.56, "Te": -0.56, "Rh": 0.0}, "cells": [{"contact_face": "(110)", "contact_strains_percent": [2.8, 1.8], "area_angstrom2": 85.5, "formula": "Cd18Rh83Te39Zn22", "electron_barrier_eV": 0.62, "hole_barrier_eV": 0.85, "interface_energy_J_per_m2": 0.77, "k_mesh": [4, 2, 1], "largest_force_eV_per_angstrom": 0.082, "relaxation_settled": true, "thickest_mixed_layer_angstrom": 1.6, "contact_atoms": 83, "contact_atoms_over_3.6_angstrom_from_the_semiconductors": 49, "structure_from_the_learned_potential": {"lattice_angstrom": [[4.468, 6.376, 0.0], [-8.936, 6.376, 0.0], [-2.442, 5.821, 41.501]], "species": ["Rh", "Rh", "Rh", "Rh", "Rh", "Rh", "Rh", "Rh", "Rh", "Rh", "Rh", "Rh", "Rh", "Rh", "Rh", "Rh", "Zn", "Rh", "Rh", "Rh", "Rh", "Rh", "Rh", "Rh", "Zn", "Zn", "Zn", "Te", "Te", "Rh", "Rh", "Te", "Cd", "Te", "Cd", "Te", "Te", "Cd", "Zn", "Te", "Zn", "Te", "Zn", "Te", "Te", "Cd", "Te", "Cd", "Te", "Cd", "Zn", "Te", "Zn", "Te", "Zn", "Te", "Te", "Cd", "Te", "Cd", "Te", "Cd", "Zn", "Te", "Zn", "Te", "Zn", "Te", "Te", "Cd", "Te", "Cd", "Te", "Cd", "Zn", "Te", "Zn", "Te", "Zn", "Te", "Te", "Cd", "Te", "Cd", "Te", "Cd", "Te", "Zn", "Zn", "Zn", "Te", "Te", "Cd", "Te", "Te", "Cd", "Te", "Cd", "Rh", "Rh", "Te", "Te", "Te", "Zn", "Zn", "Zn", "Rh", "Rh", "Rh", "Rh", "Rh", "Rh", "Rh", "Rh", "Rh", "Rh", "Rh", "Rh", "Rh", "Rh", "Rh", "Rh", "Rh", "Rh", "Rh", "Rh", "Rh", "Rh", "Rh", "Rh", "Rh", "Rh", "Rh", "Rh", "Rh", "Rh", "Rh", "Rh", "Rh", "Rh", "Rh", "Rh", "Rh", "Rh", "Rh", "Rh", "Rh", "Rh", "Rh", "Rh", "Rh", "Rh", "Rh", "Rh", "Rh", "Rh", "Rh", "Rh", "Rh", "Rh", "Rh", "Rh"], "cartesian_positions_angstrom": [[-4.048, 5.024, -16.349], [-6.275, 6.614, -16.325], [-4.059, 9.813, -16.311], [0.432, 6.603, -16.309], [2.64, 5.026, -16.308], [-1.821, 8.2, -16.305], [0.423, 1.845, -16.286], [-1.815, 3.437, -16.264], [0.405, 8.998, -15.047], [0.411, 4.222, -15.001], [2.678, 7.422, -15.004], [-4.034, 12.168, -14.999], [-6.284, 9.017, -15.012], [-1.852, 10.602, -15.001], [-4.054, 7.407, -15.001], [-1.815, 5.821, -14.987], [-4.105, 4.99, -13.807], [-6.307, 6.596, -13.717], [-1.846, 8.262, -13.65], [2.698, 5.003, -13.622], [-3.993, 9.734, -13.606], [0.475, 6.667, -13.605], [0.431, 1.799, -13.55], [-1.867, 3.444, -13.472], [0.277, 9.101, -12.495], [0.515, 4.214, -12.442], [-3.899, 12.06, -12.41], [-1.706, 5.932, -12.359], [-6.132, 8.815, -12.304], [-1.645, 10.701, -12.331], [-4.018, 7.104, -12.276], [2.669, 7.396, -12.258], [-2.592, 8.824, -10.665], [-4.603, 5.303, -10.363], [-2.432, 3.356, -10.181], [-4.069, 11.317, -9.83], [0.104, 4.629, -9.743], [-6.343, 9.823, -9.496], [-4.415, 6.384, -7.787], [-2.218, 7.866, -7.952], [-8.991, 6.474, -7.732], [-6.654, 7.769, -7.709], [-0.006, 6.424, -7.764], [2.172, 7.926, -7.924], [-4.468, 4.912, -5.585], [-2.234, 9.564, -5.585], [-4.468, 11.288, -5.585], [2.234, 3.188, -5.585], [0.0, 4.912, -5.585], [-2.234, 3.188, -5.585], [-4.468, 6.376, -3.351], [-2.234, 7.841, -3.351], [-8.936, 6.376, -3.351], [-6.702, 7.841, -3.351], [0.0, 6.376, -3.351], [2.234, 7.841, -3.351], [-4.468, 4.912, -1.117], [-2.234, 9.564, -1.117], [-4.468, 11.288, -1.117], [2.234, 3.188, -1.117], [0.0, 4.912, -1.117], [-2.234, 3.188, -1.117], [-4.468, 6.376, 1.117], [-2.234, 7.841, 1.117], [-8.936, 6.376, 1.117], [-6.702, 7.841, 1.117], [0.0, 6.376, 1.117], [2.234, 7.841, 1.117], [-4.468, 4.912, 3.351], [-2.234, 9.564, 3.351], [-4.468, 11.288, 3.351], [2.234, 3.188, 3.351], [0.0, 4.912, 3.351], [-2.234, 3.188, 3.351], [-4.468, 6.376, 5.585], [-2.234, 7.841, 5.585], [-8.936, 6.376, 5.585], [-6.702, 7.841, 5.585], [0.0, 6.376, 5.585], [2.234, 7.841, 5.585], [-4.493, 4.9, 7.78], [-2.233, 9.528, 7.827], [-4.459, 11.255, 7.844], [2.229, 3.149, 7.876], [0.028, 4.933, 7.803], [-2.214, 3.252, 7.738], [2.314, 7.812, 9.91], [0.021, 6.458, 9.981], [-4.508, 6.383, 9.98], [-8.864, 6.377, 10.028], [-2.292, 7.829, 10.084], [-6.689, 7.88, 10.22], [-2.026, 3.513, 11.704], [-4.564, 4.631, 11.989], [0.274, 4.98, 12.137], [-2.651, 9.678, 12.216], [-4.739, 11.754, 12.699], [-6.873, 8.914, 12.931], [-4.354, 9.472, 14.425], [0.234, 1.045, 14.492], [-2.13, 7.737, 14.522], [-1.896, 2.674, 14.557], [-6.423, 6.138, 14.608], [0.255, 5.992, 14.663], [-4.165, 4.463, 14.681], [2.45, 4.515, 14.763], [0.202, 8.427, 15.796], [-2.029, 10.095, 15.822], [-4.248, 6.939, 15.838], [0.224, 3.614, 15.857], [-2.005, 5.268, 15.864], [-6.506, 8.502, 15.865], [2.426, 6.794, 15.911], [-4.28, 11.624, 16.01], [-4.296, 9.282, 17.191], [0.216, 1.248, 17.217], [-4.273, 4.483, 17.235], [0.221, 6.036, 17.244], [-2.006, 7.656, 17.254], [-6.48, 6.074, 17.275], [-2.045, 2.888, 17.27], [2.418, 4.469, 17.311], [0.209, 8.462, 18.524], [-2.018, 10.049, 18.531], [-6.493, 8.45, 18.536], [-4.258, 6.851, 18.541], [-2.037, 5.267, 18.545], [0.199, 3.674, 18.546], [2.434, 6.869, 18.56], [-4.257, 11.638, 18.587], [0.197, 6.073, 19.876], [-2.032, 2.877, 19.894], [-2.032, 7.661, 19.888], [-4.267, 4.468, 19.882], [-4.253, 9.238, 19.864], [-6.496, 6.066, 19.916], [2.443, 4.463, 19.915], [0.208, 1.287, 19.863], [-2.032, 5.269, 21.202], [0.202, 8.456, 21.19], [-4.261, 6.861, 21.196], [-2.031, 10.046, 21.2], [-6.494, 8.449, 21.202], [-4.255, 11.642, 21.205], [0.199, 3.669, 21.185], [2.441, 6.867, 21.198], [-4.263, 4.469, 22.538], [-2.029, 7.655, 22.552], [-6.498, 6.062, 22.548], [-4.255, 9.249, 22.548], [0.203, 1.281, 22.544], [2.44, 4.468, 22.511], [-2.027, 2.874, 22.539], [0.201, 6.065, 22.527], [-2.033, 10.052, 23.861], [-4.266, 6.862, 23.867], [-4.268, 11.641, 23.857], [-6.494, 8.457, 23.846], [2.444, 6.855, 23.855], [0.213, 3.669, 23.849], [0.217, 8.457, 23.852], [-2.033, 5.26, 23.865]]}, "structure_relaxed_in_r2scan": {"lattice_angstrom": [[4.468, 6.376, 0.0], [-8.936, 6.376, 0.0], [-2.448, 5.831, 41.492]], "species": ["Rh", "Rh", "Rh", "Rh", "Rh", "Rh", "Rh", "Rh", "Rh", "Rh", "Rh", "Rh", "Rh", "Rh", "Rh", "Rh", "Zn", "Rh", "Rh", "Rh", "Rh", "Rh", "Rh", "Rh", "Zn", "Zn", "Zn", "Te", "Te", "Rh", "Rh", "Te", "Cd", "Te", "Cd", "Te", "Te", "Cd", "Zn", "Te", "Zn", "Te", "Zn", "Te", "Te", "Cd", "Te", "Cd", "Te", "Cd", "Zn", "Te", "Zn", "Te", "Zn", "Te", "Te", "Cd", "Te", "Cd", "Te", "Cd", "Zn", "Te", "Zn", "Te", "Zn", "Te", "Te", "Cd", "Te", "Cd", "Te", "Cd", "Zn", "Te", "Zn", "Te", "Zn", "Te", "Te", "Cd", "Te", "Cd", "Te", "Cd", "Te", "Zn", "Zn", "Zn", "Te", "Te", "Cd", "Te", "Te", "Cd", "Te", "Cd", "Rh", "Rh", "Te", "Te", "Te", "Zn", "Zn", "Zn", "Rh", "Rh", "Rh", "Rh", "Rh", "Rh", "Rh", "Rh", "Rh", "Rh", "Rh", "Rh", "Rh", "Rh", "Rh", "Rh", "Rh", "Rh", "Rh", "Rh", "Rh", "Rh", "Rh", "Rh", "Rh", "Rh", "Rh", "Rh", "Rh", "Rh", "Rh", "Rh", "Rh", "Rh", "Rh", "Rh", "Rh", "Rh", "Rh", "Rh", "Rh", "Rh", "Rh", "Rh", "Rh", "Rh", "Rh", "Rh", "Rh", "Rh", "Rh", "Rh", "Rh", "Rh", "Rh", "Rh"], "cartesian_positions_angstrom": [[-4.054, 5.017, -16.369], [-6.288, 6.613, -16.338], [-4.058, 9.806, -16.326], [0.443, 6.587, -16.317], [2.652, 5.012, -16.322], [-1.812, 8.202, -16.317], [0.416, 1.831, -16.292], [-1.827, 3.429, -16.279], [0.408, 8.99, -15.017], [0.414, 4.206, -14.981], [2.681, 7.426, -14.99], [-4.038, 12.159, -14.968], [-6.284, 9.013, -15.003], [-1.838, 10.602, -14.992], [-4.065, 7.394, -14.986], [-1.79, 5.814, -14.994], [-4.083, 4.984, -13.819], [-6.28, 6.563, -13.722], [-1.856, 8.266, -13.655], [2.696, 4.988, -13.624], [-3.973, 9.759, -13.632], [0.457, 6.656, -13.627], [0.447, 1.79, -13.55], [-1.881, 3.457, -13.458], [0.274, 9.043, -12.461], [0.505, 4.211, -12.416], [-3.868, 12.041, -12.37], [-1.716, 5.945, -12.382], [-6.119, 8.839, -12.344], [-1.611, 10.68, -12.338], [-4.018, 7.125, -12.259], [2.68, 7.364, -12.293], [-2.582, 8.836, -10.663], [-4.622, 5.334, -10.355], [-2.428, 3.436, -10.217], [-4.089, 11.325, -9.795], [0.129, 4.607, -9.724], [-6.325, 9.796, -9.481], [-4.414, 6.375, -7.799], [-2.22, 7.865, -7.942], [-9.031, 6.495, -7.74], [-6.664, 7.755, -7.688], [-0.001, 6.427, -7.779], [2.155, 7.96, -7.948], [-4.468, 4.912, -5.585], [-2.234, 9.564, -5.585], [-4.468, 11.288, -5.585], [2.234, 3.188, -5.585], [0.0, 4.912, -5.585], [-2.234, 3.188, -5.585], [-4.468, 6.376, -3.351], [-2.234, 7.841, -3.351], [-8.936, 6.376, -3.351], [-6.702, 7.841, -3.351], [0.0, 6.376, -3.351], [2.234, 7.841, -3.351], [-4.468, 4.912, -1.117], [-2.234, 9.564, -1.117], [-4.468, 11.288, -1.117], [2.234, 3.188, -1.117], [0.0, 4.912, -1.117], [-2.234, 3.188, -1.117], [-4.468, 6.376, 1.117], [-2.234, 7.841, 1.117], [-8.936, 6.376, 1.117], [-6.702, 7.841, 1.117], [0.0, 6.376, 1.117], [2.234, 7.841, 1.117], [-4.468, 4.912, 3.351], [-2.234, 9.564, 3.351], [-4.468, 11.288, 3.351], [2.234, 3.188, 3.351], [0.0, 4.912, 3.351], [-2.234, 3.188, 3.351], [-4.468, 6.376, 5.585], [-2.234, 7.841, 5.585], [-8.936, 6.376, 5.585], [-6.702, 7.841, 5.585], [0.0, 6.376, 5.585], [2.234, 7.841, 5.585], [-4.491, 4.902, 7.784], [-2.235, 9.521, 7.84], [-4.459, 11.25, 7.829], [2.223, 3.146, 7.891], [0.022, 4.938, 7.798], [-2.217, 3.244, 7.756], [2.327, 7.798, 9.908], [0.014, 6.473, 9.985], [-4.51, 6.375, 10.005], [-8.845, 6.342, 10.04], [-2.301, 7.839, 10.098], [-6.682, 7.875, 10.221], [-2.013, 3.497, 11.704], [-4.549, 4.603, 11.988], [0.274, 4.98, 12.104], [-2.672, 9.716, 12.212], [-4.756, 11.748, 12.655], [-6.88, 8.907, 12.937], [-4.355, 9.477, 14.408], [0.226, 1.054, 14.482], [-2.121, 7.722, 14.563], [-1.892, 2.7, 14.586], [-6.45, 6.141, 14.656], [0.279, 5.967, 14.642], [-4.187, 4.468, 14.669], [2.458, 4.522, 14.754], [0.215, 8.423, 15.798], [-2.066, 10.096, 15.842], [-4.266, 6.946, 15.863], [0.251, 3.623, 15.897], [-2.002, 5.254, 15.853], [-6.512, 8.518, 15.863], [2.454, 6.783, 15.926], [-4.287, 11.629, 15.997], [-4.281, 9.273, 17.193], [0.207, 1.257, 17.212], [-4.261, 4.478, 17.227], [0.217, 6.033, 17.233], [-2.004, 7.655, 17.242], [-6.473, 6.077, 17.282], [-2.04, 2.878, 17.247], [2.426, 4.464, 17.294], [0.206, 8.458, 18.541], [-2.019, 10.048, 18.547], [-6.494, 8.459, 18.556], [-4.257, 6.862, 18.556], [-2.039, 5.274, 18.557], [0.193, 3.671, 18.565], [2.422, 6.868, 18.58], [-4.265, 11.639, 18.591], [0.193, 6.072, 19.888], [-2.036, 2.878, 19.888], [-2.032, 7.667, 19.894], [-4.256, 4.473, 19.9], [-4.26, 9.244, 19.89], [-6.482, 6.055, 19.918], [2.434, 4.467, 19.912], [0.212, 1.282, 19.88], [-2.031, 5.27, 21.201], [0.195, 8.46, 21.192], [-4.26, 6.864, 21.202], [-2.033, 10.045, 21.195], [-6.498, 8.451, 21.205], [-4.258, 11.641, 21.201], [0.2, 3.669, 21.194], [2.446, 6.87, 21.204], [-4.265, 4.474, 22.539], [-2.029, 7.661, 22.546], [-6.495, 6.06, 22.542], [-4.255, 9.247, 22.553], [0.208, 1.279, 22.538], [2.435, 4.475, 22.501], [-2.029, 2.878, 22.533], [0.198, 6.073, 22.528], [-2.03, 10.055, 23.851], [-4.272, 6.869, 23.865], [-4.263, 11.637, 23.848], [-6.501, 8.462, 23.839], [2.451, 6.854, 23.838], [0.207, 3.664, 23.833], [0.218, 8.457, 23.849], [-2.032, 5.26, 23.85]]}}, {"contact_face": "(100)", "contact_strains_percent": [2.5, -3.7], "area_angstrom2": 85.5, "formula": "Cd18Rh79Te41Zn21", "electron_barrier_eV": 0.67, "hole_barrier_eV": 0.8, "interface_energy_J_per_m2": 0.83, "k_mesh": [4, 2, 1], "largest_force_eV_per_angstrom": 0.058, "relaxation_settled": true, "thickest_mixed_layer_angstrom": 0.3, "contact_atoms": 79, "contact_atoms_over_3.6_angstrom_from_the_semiconductors": 42, "structure_from_the_learned_potential": {"lattice_angstrom": [[4.468, 6.376, 0.0], [-8.936, 6.376, 0.0], [0.661, -1.301, 42.48]], "species": ["Rh", "Rh", "Rh", "Rh", "Rh", "Rh", "Rh", "Rh", "Rh", "Rh", "Rh", "Rh", "Rh", "Rh", "Rh", "Rh", "Rh", "Rh", "Rh", "Rh", "Rh", "Rh", "Zn", "Te", "Zn", "Te", "Zn", "Te", "Te", "Cd", "Te", "Te", "Cd", "Cd", "Zn", "Te", "Zn", "Te", "Zn", "Te", "Te", "Cd", "Te", "Cd", "Te", "Cd", "Zn", "Te", "Zn", "Te", "Zn", "Te", "Te", "Cd", "Te", "Cd", "Te", "Cd", "Zn", "Te", "Zn", "Te", "Zn", "Te", "Te", "Cd", "Te", "Cd", "Te", "Cd", "Zn", "Te", "Zn", "Te", "Zn", "Te", "Te", "Cd", "Te", "Cd", "Te", "Cd", "Zn", "Zn", "Te", "Te", "Zn", "Te", "Cd", "Te", "Cd", "Te", "Cd", "Te", "Te", "Te", "Zn", "Te", "Te", "Te", "Rh", "Rh", "Rh", "Rh", "Rh", "Rh", "Rh", "Rh", "Rh", "Zn", "Zn", "Rh", "Rh", "Rh", "Rh", "Rh", "Rh", "Rh", "Rh", "Rh", "Rh", "Rh", "Rh", "Rh", "Rh", "Rh", "Rh", "Rh", "Rh", "Rh", "Rh", "Rh", "Rh", "Rh", "Rh", "Rh", "Rh", "Rh", "Rh", "Rh", "Rh", "Rh", "Rh", "Rh", "Rh", "Rh", "Rh", "Rh", "Rh", "Rh", "Rh", "Rh", "Rh", "Rh", "Rh", "Rh", "Rh", "Rh", "Rh"], "cartesian_positions_angstrom": [[-7.917, 6.922, -16.265], [-5.664, 10.107, -16.255], [0.7, 3.176, -16.119], [-5.343, 7.484, -16.11], [-2.727, 8.032, -16.068], [-1.907, 2.62, -16.066], [2.927, 6.347, -16.089], [-2.325, 5.327, -16.046], [-3.102, 10.684, -16.079], [-0.092, 8.517, -16.032], [0.324, 5.82, -16.042], [-4.98, 4.842, -16.023], [-3.462, 3.723, -14.209], [-0.78, 4.236, -14.208], [-3.86, 6.421, -14.208], [-1.183, 6.928, -14.198], [1.92, 4.56, -14.214], [1.476, 7.33, -14.182], [-6.577, 6.124, -14.194], [-1.665, 9.683, -14.167], [-4.454, 9.126, -14.169], [-0.118, 1.528, -14.159], [-4.557, 11.705, -14.106], [-6.761, 8.547, -13.007], [-5.024, 4.93, -12.518], [-1.877, 2.527, -12.498], [0.36, 5.795, -12.488], [-2.745, 8.061, -12.436], [-4.492, 11.464, -10.256], [-6.581, 9.607, -10.134], [0.106, 5.009, -9.975], [-4.544, 4.857, -9.924], [-2.444, 9.668, -9.824], [-2.176, 3.395, -9.732], [-4.546, 6.427, -7.756], [-2.263, 7.791, -7.788], [-8.908, 6.256, -7.904], [-6.743, 7.875, -7.892], [0.039, 6.436, -7.75], [2.293, 7.817, -7.779], [-4.468, 4.912, -5.585], [-2.234, 9.564, -5.585], [-4.468, 11.288, -5.585], [2.234, 3.188, -5.585], [0.0, 4.912, -5.585], [-2.234, 3.188, -5.585], [-4.468, 6.376, -3.351], [-2.234, 7.841, -3.351], [-8.936, 6.376, -3.351], [-6.702, 7.841, -3.351], [0.0, 6.376, -3.351], [2.234, 7.841, -3.351], [-4.468, 4.912, -1.117], [-2.234, 9.564, -1.117], [-4.468, 11.288, -1.117], [2.234, 3.188, -1.117], [0.0, 4.912, -1.117], [-2.234, 3.188, -1.117], [-4.468, 6.376, 1.117], [-2.234, 7.841, 1.117], [-8.936, 6.376, 1.117], [-6.702, 7.841, 1.117], [0.0, 6.376, 1.117], [2.234, 7.841, 1.117], [-4.468, 4.912, 3.351], [-2.234, 9.564, 3.351], [-4.468, 11.288, 3.351], [2.234, 3.188, 3.351], [0.0, 4.912, 3.351], [-2.234, 3.188, 3.351], [-4.468, 6.376, 5.585], [-2.234, 7.841, 5.585], [-8.936, 6.376, 5.585], [-6.702, 7.841, 5.585], [0.0, 6.376, 5.585], [2.234, 7.841, 5.585], [-4.446, 4.922, 7.847], [-2.207, 9.566, 7.814], [-4.462, 11.275, 7.752], [2.246, 3.18, 7.813], [0.005, 4.885, 7.79], [-2.231, 3.152, 7.862], [-0.036, 0.022, 9.923], [-4.451, 6.421, 10.06], [-2.161, 7.786, 10.028], [-6.71, 7.812, 10.033], [0.045, 6.258, 10.058], [2.199, 7.861, 10.16], [-2.134, 9.799, 11.91], [-4.426, 11.293, 12.044], [2.237, 3.263, 12.138], [0.042, 4.938, 12.321], [-2.226, 3.303, 12.349], [-4.439, 5.117, 12.409], [1.349, 2.016, 14.922], [-1.798, 6.411, 14.953], [-4.751, 6.046, 14.989], [-2.348, 9.541, 15.026], [3.228, 5.19, 15.112], [-2.775, 2.601, 15.442], [-0.61, 8.178, 16.583], [-3.44, 7.695, 16.611], [1.991, 6.718, 16.717], [-0.464, 2.876, 16.72], [-2.987, 4.905, 16.732], [-3.984, 10.461, 16.768], [-6.121, 7.249, 16.776], [2.256, 3.576, 16.807], [-5.698, 4.583, 16.838], [-0.292, 5.481, 16.916], [0.199, 0.347, 16.9], [-4.586, 6.158, 18.636], [-5.014, 8.811, 18.638], [-2.372, 9.309, 18.637], [-4.214, 3.462, 18.666], [-2.004, 6.675, 18.674], [3.49, 5.132, 18.695], [-7.24, 5.629, 18.69], [1.284, 1.925, 18.717], [-1.642, 4.016, 18.817], [-1.322, 1.412, 18.82], [0.945, 4.551, 18.832], [0.569, 7.216, 18.84], [2.454, 3.483, 20.653], [0.203, 0.298, 20.622], [2.058, 6.158, 20.67], [-0.563, 5.63, 20.645], [-0.172, 2.959, 20.659], [-2.805, 2.459, 20.661], [-0.938, 8.274, 20.645], [-3.525, 7.766, 20.574], [-3.151, 5.116, 20.637], [-5.734, 4.537, 20.577], [-3.887, 10.402, 20.534], [-6.115, 7.206, 20.549], [0.932, 4.571, 22.575], [-1.301, 1.383, 22.567], [0.563, 7.222, 22.595], [-2.036, 6.684, 22.559], [-1.666, 4.035, 22.595], [-4.261, 3.498, 22.548], [-2.402, 9.346, 22.517], [-4.994, 8.8, 22.52], [-4.64, 6.152, 22.519], [-7.237, 5.615, 22.504], [3.556, 5.083, 22.52], [1.329, 1.9, 22.528], [-0.54, 5.618, 24.543], [-2.789, 2.442, 24.549], [-0.918, 8.274, 24.498], [-3.506, 7.736, 24.448], [-3.145, 5.102, 24.494], [-5.736, 4.545, 24.433], [-3.891, 10.403, 24.429], [2.418, 3.507, 24.428], [-6.126, 7.211, 24.425], [0.185, 0.32, 24.437], [2.06, 6.163, 24.501], [-0.182, 2.958, 24.491]]}, "structure_relaxed_in_r2scan": {"lattice_angstrom": [[4.468, 6.376, 0.0], [-8.936, 6.376, 0.0], [0.655, -1.299, 42.456]], "species": ["Rh", "Rh", "Rh", "Rh", "Rh", "Rh", "Rh", "Rh", "Rh", "Rh", "Rh", "Rh", "Rh", "Rh", "Rh", "Rh", "Rh", "Rh", "Rh", "Rh", "Rh", "Rh", "Zn", "Te", "Zn", "Te", "Zn", "Te", "Te", "Cd", "Te", "Te", "Cd", "Cd", "Zn", "Te", "Zn", "Te", "Zn", "Te", "Te", "Cd", "Te", "Cd", "Te", "Cd", "Zn", "Te", "Zn", "Te", "Zn", "Te", "Te", "Cd", "Te", "Cd", "Te", "Cd", "Zn", "Te", "Zn", "Te", "Zn", "Te", "Te", "Cd", "Te", "Cd", "Te", "Cd", "Zn", "Te", "Zn", "Te", "Zn", "Te", "Te", "Cd", "Te", "Cd", "Te", "Cd", "Zn", "Zn", "Te", "Te", "Zn", "Te", "Cd", "Te", "Cd", "Te", "Cd", "Te", "Te", "Te", "Zn", "Te", "Te", "Te", "Rh", "Rh", "Rh", "Rh", "Rh", "Rh", "Rh", "Rh", "Rh", "Zn", "Zn", "Rh", "Rh", "Rh", "Rh", "Rh", "Rh", "Rh", "Rh", "Rh", "Rh", "Rh", "Rh", "Rh", "Rh", "Rh", "Rh", "Rh", "Rh", "Rh", "Rh", "Rh", "Rh", "Rh", "Rh", "Rh", "Rh", "Rh", "Rh", "Rh", "Rh", "Rh", "Rh", "Rh", "Rh", "Rh", "Rh", "Rh", "Rh", "Rh", "Rh", "Rh", "Rh", "Rh", "Rh", "Rh", "Rh", "Rh", "Rh"], "cartesian_positions_angstrom": [[-7.905, 6.936, -16.234], [-5.666, 10.106, -16.235], [0.697, 3.178, -16.11], [-5.328, 7.481, -16.117], [-2.724, 8.037, -16.038], [-1.909, 2.626, -16.049], [2.929, 6.35, -16.077], [-2.318, 5.332, -16.022], [-3.09, 10.689, -16.069], [-0.086, 8.517, -16.015], [0.323, 5.824, -16.034], [-4.965, 4.837, -16.02], [-3.454, 3.727, -14.215], [-0.772, 4.237, -14.2], [-3.861, 6.435, -14.203], [-1.179, 6.93, -14.194], [1.903, 4.588, -14.215], [1.472, 7.332, -14.16], [-6.546, 6.099, -14.194], [-1.651, 9.687, -14.155], [-4.424, 9.117, -14.196], [-0.175, 1.544, -14.193], [-4.548, 11.707, -14.064], [-6.774, 8.551, -13.048], [-4.998, 4.928, -12.499], [-1.894, 2.557, -12.492], [0.343, 5.785, -12.47], [-2.732, 8.062, -12.438], [-4.494, 11.456, -10.271], [-6.585, 9.575, -10.208], [0.117, 4.998, -9.962], [-4.553, 4.843, -9.909], [-2.45, 9.675, -9.808], [-2.174, 3.409, -9.726], [-4.564, 6.436, -7.758], [-2.266, 7.784, -7.787], [-8.902, 6.237, -7.919], [-6.75, 7.888, -7.907], [0.048, 6.44, -7.757], [2.303, 7.819, -7.78], [-4.468, 4.912, -5.585], [-2.234, 9.564, -5.585], [-4.468, 11.288, -5.585], [2.234, 3.188, -5.585], [0.0, 4.912, -5.585], [-2.234, 3.188, -5.585], [-4.468, 6.376, -3.351], [-2.234, 7.841, -3.351], [-8.936, 6.376, -3.351], [-6.702, 7.841, -3.351], [0.0, 6.376, -3.351], [2.234, 7.841, -3.351], [-4.468, 4.912, -1.117], [-2.234, 9.564, -1.117], [-4.468, 11.288, -1.117], [2.234, 3.188, -1.117], [0.0, 4.912, -1.117], [-2.234, 3.188, -1.117], [-4.468, 6.376, 1.117], [-2.234, 7.841, 1.117], [-8.936, 6.376, 1.117], [-6.702, 7.841, 1.117], [0.0, 6.376, 1.117], [2.234, 7.841, 1.117], [-4.468, 4.912, 3.351], [-2.234, 9.564, 3.351], [-4.468, 11.288, 3.351], [2.234, 3.188, 3.351], [0.0, 4.912, 3.351], [-2.234, 3.188, 3.351], [-4.468, 6.376, 5.585], [-2.234, 7.841, 5.585], [-8.936, 6.376, 5.585], [-6.702, 7.841, 5.585], [0.0, 6.376, 5.585], [2.234, 7.841, 5.585], [-4.444, 4.915, 7.839], [-2.206, 9.556, 7.831], [-4.462, 11.264, 7.738], [2.241, 3.177, 7.822], [0.003, 4.882, 7.79], [-2.236, 3.142, 7.878], [-0.048, 0.008, 9.906], [-4.447, 6.413, 10.054], [-2.156, 7.78, 10.042], [-6.711, 7.794, 10.024], [0.053, 6.24, 10.067], [2.2, 7.864, 10.178], [-2.133, 9.798, 11.931], [-4.427, 11.291, 12.025], [2.241, 3.268, 12.106], [0.049, 4.936, 12.332], [-2.221, 3.292, 12.409], [-4.436, 5.114, 12.4], [1.368, 2.039, 14.933], [-1.819, 6.407, 14.965], [-4.754, 6.027, 14.986], [-2.349, 9.538, 15.041], [3.238, 5.179, 15.128], [-2.791, 2.572, 15.498], [-0.653, 8.178, 16.625], [-3.439, 7.692, 16.61], [1.991, 6.67, 16.746], [-0.445, 2.894, 16.734], [-3.004, 4.892, 16.748], [-3.972, 10.468, 16.782], [-6.12, 7.249, 16.767], [2.286, 3.562, 16.816], [-5.703, 4.592, 16.833], [-0.313, 5.494, 16.9], [0.196, 0.356, 16.902], [-4.596, 6.159, 18.637], [-5.018, 8.807, 18.642], [-2.382, 9.321, 18.648], [-4.226, 3.472, 18.676], [-1.999, 6.67, 18.672], [3.506, 5.133, 18.714], [-7.225, 5.621, 18.699], [1.275, 1.918, 18.715], [-1.646, 4.004, 18.825], [-1.325, 1.418, 18.824], [0.932, 4.567, 18.812], [0.575, 7.245, 18.854], [2.45, 3.49, 20.65], [0.205, 0.293, 20.62], [2.052, 6.149, 20.666], [-0.56, 5.637, 20.64], [-0.162, 2.964, 20.656], [-2.8, 2.461, 20.67], [-0.942, 8.279, 20.658], [-3.524, 7.761, 20.574], [-3.149, 5.123, 20.631], [-5.736, 4.543, 20.584], [-3.887, 10.394, 20.54], [-6.121, 7.21, 20.55], [0.931, 4.567, 22.557], [-1.294, 1.385, 22.554], [0.565, 7.221, 22.583], [-2.043, 6.684, 22.554], [-1.666, 4.035, 22.573], [-4.264, 3.507, 22.536], [-2.406, 9.346, 22.531], [-5.0, 8.812, 22.522], [-4.644, 6.161, 22.522], [-7.235, 5.612, 22.508], [3.556, 5.091, 22.52], [1.33, 1.892, 22.514], [-0.541, 5.619, 24.529], [-2.787, 2.444, 24.534], [-0.917, 8.276, 24.495], [-3.502, 7.75, 24.433], [-3.142, 5.1, 24.48], [-5.74, 4.546, 24.432], [-3.893, 10.415, 24.44], [2.424, 3.51, 24.426], [-6.129, 7.218, 24.421], [0.182, 0.315, 24.43], [2.059, 6.164, 24.494], [-0.181, 2.967, 24.48]]}}, {"contact_face": "(100)", "contact_strains_percent": [2.2, -3.4], "area_angstrom2": 85.5, "formula": "Cd18Rh83Te40Zn22", "electron_barrier_eV": 0.54, "hole_barrier_eV": 0.94, "interface_energy_J_per_m2": 0.89, "rough_electron_barriers_at_the_semiconductors_upper_and_lower_faces_from_the_field_in_its_middle_eV": [0.6, 0.48], "k_mesh": [4, 2, 1], "largest_force_eV_per_angstrom": 0.109, "relaxation_settled": true, "thickest_mixed_layer_angstrom": 0.4, "contact_atoms": 83, "contact_atoms_over_3.6_angstrom_from_the_semiconductors": 53, "structure_from_the_learned_potential": {"lattice_angstrom": [[4.468, 6.376, 0.0], [-8.936, 6.376, 0.0], [2.781, -4.2, 42.251]], "species": ["Rh", "Rh", "Rh", "Rh", "Rh", "Rh", "Rh", "Rh", "Rh", "Rh", "Rh", "Rh", "Rh", "Zn", "Rh", "Rh", "Rh", "Rh", "Rh", "Rh", "Rh", "Rh", "Rh", "Te", "Te", "Te", "Zn", "Zn", "Te", "Cd", "Te", "Te", "Te", "Cd", "Cd", "Zn", "Te", "Zn", "Te", "Zn", "Te", "Te", "Cd", "Te", "Cd", "Te", "Cd", "Zn", "Te", "Zn", "Te", "Zn", "Te", "Te", "Cd", "Te", "Cd", "Te", "Cd", "Zn", "Te", "Zn", "Te", "Zn", "Te", "Te", "Cd", "Te", "Cd", "Te", "Cd", "Zn", "Te", "Zn", "Te", "Zn", "Te", "Te", "Cd", "Te", "Cd", "Te", "Cd", "Zn", "Zn", "Te", "Zn", "Te", "Te", "Cd", "Te", "Cd", "Te", "Te", "Cd", "Rh", "Te", "Te", "Zn", "Te", "Zn", "Zn", "Zn", "Rh", "Rh", "Rh", "Rh", "Rh", "Rh", "Rh", "Rh", "Rh", "Rh", "Rh", "Rh", "Rh", "Rh", "Rh", "Rh", "Rh", "Rh", "Rh", "Rh", "Rh", "Rh", "Rh", "Rh", "Rh", "Rh", "Rh", "Rh", "Rh", "Rh", "Rh", "Rh", "Rh", "Rh", "Rh", "Rh", "Rh", "Rh", "Rh", "Rh", "Rh", "Rh", "Rh", "Rh", "Rh", "Rh", "Rh", "Rh", "Rh", "Rh", "Rh", "Rh", "Rh", "Rh", "Rh", "Rh", "Rh", "Rh", "Rh", "Rh"], "cartesian_positions_angstrom": [[3.487, 6.378, -16.37], [0.495, 2.118, -16.318], [-3.22, 11.185, -16.307], [-0.964, 9.531, -16.29], [-3.966, 5.302, -16.257], [-4.709, 9.027, -16.264], [-1.728, 3.705, -16.232], [-2.456, 7.403, -16.233], [1.989, 4.274, -16.242], [-6.174, 6.872, -16.25], [1.293, 7.932, -16.231], [-0.175, 5.806, -16.171], [-2.84, 9.325, -14.479], [-4.923, 10.965, -14.45], [-6.566, 8.723, -14.436], [-5.822, 4.978, -14.421], [-3.597, 3.426, -14.408], [-2.098, 5.534, -14.371], [-0.562, 7.685, -14.328], [0.016, 3.81, -14.24], [1.83, 6.249, -14.19], [-4.364, 7.16, -14.199], [0.119, 0.759, -14.146], [-1.78, 2.148, -13.035], [-6.662, 6.737, -12.738], [2.068, 4.124, -12.644], [-0.235, 5.828, -12.583], [-3.989, 5.142, -12.593], [-2.459, 7.829, -12.45], [-2.13, 2.975, -10.149], [-4.413, 11.513, -10.082], [-4.395, 4.712, -10.03], [-0.19, 5.055, -9.967], [-2.364, 9.645, -10.011], [2.238, 3.657, -9.576], [-4.44, 6.337, -7.839], [-2.288, 7.869, -7.837], [-8.896, 6.353, -7.781], [-6.668, 7.842, -7.858], [-0.052, 6.462, -7.728], [2.253, 7.807, -7.829], [-4.468, 4.912, -5.585], [-2.234, 9.564, -5.585], [-4.468, 11.288, -5.585], [2.234, 3.188, -5.585], [0.0, 4.912, -5.585], [-2.234, 3.188, -5.585], [-4.468, 6.376, -3.351], [-2.234, 7.841, -3.351], [-8.936, 6.376, -3.351], [-6.702, 7.841, -3.351], [0.0, 6.376, -3.351], [2.234, 7.841, -3.351], [-4.468, 4.912, -1.117], [-2.234, 9.564, -1.117], [-4.468, 11.288, -1.117], [2.234, 3.188, -1.117], [0.0, 4.912, -1.117], [-2.234, 3.188, -1.117], [-4.468, 6.376, 1.117], [-2.234, 7.841, 1.117], [-8.936, 6.376, 1.117], [-6.702, 7.841, 1.117], [0.0, 6.376, 1.117], [2.234, 7.841, 1.117], [-4.468, 4.912, 3.351], [-2.234, 9.564, 3.351], [-4.468, 11.288, 3.351], [2.234, 3.188, 3.351], [0.0, 4.912, 3.351], [-2.234, 3.188, 3.351], [-4.468, 6.376, 5.585], [-2.234, 7.841, 5.585], [-8.936, 6.376, 5.585], [-6.702, 7.841, 5.585], [0.0, 6.376, 5.585], [2.234, 7.841, 5.585], [-4.477, 4.882, 7.81], [-2.258, 9.578, 7.783], [-4.465, 11.325, 7.816], [2.27, 3.208, 7.782], [0.002, 4.874, 7.799], [-2.244, 3.107, 7.898], [0.198, 6.519, 9.846], [-0.091, 0.184, 9.928], [-2.238, 7.684, 9.918], [-4.533, 6.312, 10.054], [-6.698, 7.896, 10.06], [-2.211, 1.66, 10.289], [-2.26, 9.631, 11.822], [-4.437, 11.355, 12.119], [2.103, 3.389, 12.138], [-4.36, 4.693, 12.211], [-0.136, 5.388, 12.474], [-2.286, 4.689, 14.332], [0.429, 3.424, 14.34], [-1.39, 1.5, 14.383], [-6.337, 8.022, 14.566], [-3.658, 11.967, 14.601], [-2.71, 8.453, 14.612], [-5.402, 4.525, 14.657], [-0.261, 6.916, 14.66], [1.958, 5.308, 14.716], [0.577, 1.341, 16.159], [-0.727, 8.814, 16.343], [-3.008, 10.379, 16.399], [-2.256, 6.619, 16.416], [1.48, 7.209, 16.435], [-6.044, 6.15, 16.437], [-4.54, 8.262, 16.442], [-1.584, 3.03, 16.475], [2.17, 3.463, 16.485], [-0.038, 5.083, 16.508], [3.668, 5.554, 16.545], [-3.799, 4.58, 16.585], [-0.42, 6.952, 18.326], [-7.866, 5.879, 18.326], [-3.402, 2.692, 18.337], [-2.635, 8.525, 18.338], [-4.892, 10.112, 18.333], [-6.422, 8.004, 18.34], [-1.142, 1.092, 18.347], [-4.17, 6.429, 18.346], [-5.661, 4.28, 18.35], [0.312, 3.204, 18.355], [-1.9, 4.833, 18.375], [1.783, 5.359, 18.37], [-2.3, 6.69, 20.268], [-0.058, 5.084, 20.268], [2.172, 3.494, 20.246], [-4.523, 8.278, 20.236], [-3.776, 4.554, 20.234], [-1.521, 2.941, 20.27], [0.681, 1.368, 20.269], [-6.021, 6.155, 20.244], [-0.794, 8.805, 20.272], [1.427, 7.222, 20.261], [3.675, 5.612, 20.228], [-3.031, 10.395, 20.253], [-1.932, 4.825, 22.181], [0.324, 3.219, 22.215], [-6.379, 8.004, 22.153], [-4.155, 6.409, 22.161], [-3.407, 2.699, 22.17], [-1.166, 1.099, 22.187], [-7.855, 5.877, 22.177], [-5.644, 4.294, 22.16], [-0.425, 6.938, 22.161], [1.817, 5.338, 22.166], [-4.911, 10.148, 22.167], [-2.681, 8.546, 22.155], [-1.541, 2.957, 24.099], [0.702, 1.361, 24.124], [-6.018, 6.161, 24.103], [-3.782, 4.551, 24.1], [1.443, 7.194, 24.058], [3.652, 5.623, 24.085], [-3.05, 10.426, 24.075], [-0.802, 8.816, 24.056], [-0.054, 5.074, 24.095], [2.206, 3.459, 24.094], [-4.536, 8.281, 24.074], [-2.296, 6.672, 24.079]]}, "structure_relaxed_in_r2scan": {"lattice_angstrom": [[4.468, 6.376, 0.0], [-8.936, 6.376, 0.0], [2.803, -4.22, 42.269]], "species": ["Rh", "Rh", "Rh", "Rh", "Rh", "Rh", "Rh", "Rh", "Rh", "Rh", "Rh", "Rh", "Rh", "Zn", "Rh", "Rh", "Rh", "Rh", "Rh", "Rh", "Rh", "Rh", "Rh", "Te", "Te", "Te", "Zn", "Zn", "Te", "Cd", "Te", "Te", "Te", "Cd", "Cd", "Zn", "Te", "Zn", "Te", "Zn", "Te", "Te", "Cd", "Te", "Cd", "Te", "Cd", "Zn", "Te", "Zn", "Te", "Zn", "Te", "Te", "Cd", "Te", "Cd", "Te", "Cd", "Zn", "Te", "Zn", "Te", "Zn", "Te", "Te", "Cd", "Te", "Cd", "Te", "Cd", "Zn", "Te", "Zn", "Te", "Zn", "Te", "Te", "Cd", "Te", "Cd", "Te", "Cd", "Zn", "Zn", "Te", "Zn", "Te", "Te", "Cd", "Te", "Cd", "Te", "Te", "Cd", "Rh", "Te", "Te", "Zn", "Te", "Zn", "Zn", "Zn", "Rh", "Rh", "Rh", "Rh", "Rh", "Rh", "Rh", "Rh", "Rh", "Rh", "Rh", "Rh", "Rh", "Rh", "Rh", "Rh", "Rh", "Rh", "Rh", "Rh", "Rh", "Rh", "Rh", "Rh", "Rh", "Rh", "Rh", "Rh", "Rh", "Rh", "Rh", "Rh", "Rh", "Rh", "Rh", "Rh", "Rh", "Rh", "Rh", "Rh", "Rh", "Rh", "Rh", "Rh", "Rh", "Rh", "Rh", "Rh", "Rh", "Rh", "Rh", "Rh", "Rh", "Rh", "Rh", "Rh", "Rh", "Rh", "Rh", "Rh"], "cartesian_positions_angstrom": [[3.455, 6.405, -16.35], [0.464, 2.142, -16.299], [-3.244, 11.202, -16.281], [-0.984, 9.562, -16.262], [-3.987, 5.311, -16.253], [-4.722, 9.034, -16.263], [-1.751, 3.731, -16.229], [-2.48, 7.426, -16.23], [1.97, 4.289, -16.24], [-6.218, 6.898, -16.242], [1.267, 7.953, -16.219], [-0.218, 5.84, -16.181], [-2.85, 9.348, -14.451], [-4.941, 10.953, -14.424], [-6.593, 8.745, -14.429], [-5.845, 5.003, -14.388], [-3.6, 3.445, -14.385], [-2.108, 5.563, -14.332], [-0.582, 7.732, -14.324], [0.045, 3.865, -14.286], [1.791, 6.244, -14.216], [-4.38, 7.191, -14.272], [0.212, 0.676, -14.174], [-1.729, 2.124, -13.119], [-6.599, 6.789, -12.69], [2.056, 4.142, -12.64], [-0.229, 5.843, -12.574], [-4.03, 5.113, -12.563], [-2.47, 7.767, -12.474], [-2.07, 2.886, -10.277], [-4.413, 11.497, -10.073], [-4.354, 4.648, -10.001], [-0.193, 5.038, -9.954], [-2.347, 9.659, -10.002], [2.232, 3.643, -9.594], [-4.435, 6.321, -7.863], [-2.282, 7.866, -7.83], [-8.897, 6.348, -7.791], [-6.662, 7.84, -7.856], [-0.035, 6.466, -7.739], [2.264, 7.82, -7.844], [-4.468, 4.912, -5.585], [-2.234, 9.564, -5.585], [-4.468, 11.288, -5.585], [2.234, 3.188, -5.585], [0.0, 4.912, -5.585], [-2.234, 3.188, -5.585], [-4.468, 6.376, -3.351], [-2.234, 7.841, -3.351], [-8.936, 6.376, -3.351], [-6.702, 7.841, -3.351], [0.0, 6.376, -3.351], [2.234, 7.841, -3.351], [-4.468, 4.912, -1.117], [-2.234, 9.564, -1.117], [-4.468, 11.288, -1.117], [2.234, 3.188, -1.117], [0.0, 4.912, -1.117], [-2.234, 3.188, -1.117], [-4.468, 6.376, 1.117], [-2.234, 7.841, 1.117], [-8.936, 6.376, 1.117], [-6.702, 7.841, 1.117], [0.0, 6.376, 1.117], [2.234, 7.841, 1.117], [-4.468, 4.912, 3.351], [-2.234, 9.564, 3.351], [-4.468, 11.288, 3.351], [2.234, 3.188, 3.351], [0.0, 4.912, 3.351], [-2.234, 3.188, 3.351], [-4.468, 6.376, 5.585], [-2.234, 7.841, 5.585], [-8.936, 6.376, 5.585], [-6.702, 7.841, 5.585], [0.0, 6.376, 5.585], [2.234, 7.841, 5.585], [-4.478, 4.884, 7.805], [-2.252, 9.567, 7.804], [-4.456, 11.323, 7.811], [2.272, 3.205, 7.79], [0.003, 4.868, 7.783], [-2.251, 3.102, 7.915], [0.221, 6.507, 9.833], [-0.096, 0.176, 9.936], [-2.238, 7.644, 9.9], [-4.564, 6.306, 10.075], [-6.708, 7.901, 10.064], [-2.204, 1.658, 10.3], [-2.263, 9.587, 11.803], [-4.409, 11.332, 12.107], [2.095, 3.415, 12.14], [-4.358, 4.639, 12.154], [-0.146, 5.37, 12.431], [-2.266, 4.661, 14.324], [0.378, 3.411, 14.288], [-1.314, 1.384, 14.485], [-6.355, 8.06, 14.594], [-3.597, 11.956, 14.591], [-2.7, 8.484, 14.634], [-5.355, 4.55, 14.624], [-0.284, 6.91, 14.659], [1.896, 5.29, 14.718], [0.625, 1.371, 16.302], [-0.739, 8.815, 16.367], [-3.026, 10.394, 16.416], [-2.269, 6.616, 16.413], [1.44, 7.215, 16.449], [-6.016, 6.137, 16.437], [-4.538, 8.261, 16.456], [-1.589, 3.026, 16.47], [2.168, 3.498, 16.487], [-0.056, 5.068, 16.488], [3.661, 5.587, 16.49], [-3.786, 4.565, 16.556], [-0.424, 6.945, 18.331], [-7.879, 5.88, 18.328], [-3.418, 2.692, 18.347], [-2.648, 8.525, 18.336], [-4.904, 10.135, 18.33], [-6.414, 8.004, 18.346], [-1.156, 1.1, 18.345], [-4.168, 6.416, 18.359], [-5.656, 4.285, 18.344], [0.308, 3.224, 18.373], [-1.921, 4.833, 18.38], [1.788, 5.36, 18.364], [-2.304, 6.689, 20.27], [-0.062, 5.084, 20.272], [2.165, 3.494, 20.256], [-4.527, 8.28, 20.247], [-3.776, 4.55, 20.258], [-1.526, 2.941, 20.281], [0.676, 1.37, 20.283], [-6.03, 6.163, 20.249], [-0.806, 8.807, 20.267], [1.413, 7.224, 20.269], [3.664, 5.619, 20.242], [-3.041, 10.4, 20.25], [-1.932, 4.826, 22.201], [0.322, 3.215, 22.228], [-6.383, 8.007, 22.173], [-4.166, 6.422, 22.182], [-3.415, 2.699, 22.186], [-1.178, 1.103, 22.204], [-7.869, 5.878, 22.193], [-5.651, 4.3, 22.176], [-0.431, 6.941, 22.188], [1.81, 5.342, 22.176], [-4.909, 10.146, 22.17], [-2.674, 8.547, 22.172], [-1.555, 2.959, 24.119], [0.698, 1.361, 24.136], [-6.018, 6.163, 24.113], [-3.787, 4.559, 24.11], [1.441, 7.193, 24.091], [3.647, 5.618, 24.107], [-3.059, 10.428, 24.094], [-0.8, 8.817, 24.084], [-0.054, 5.078, 24.112], [2.198, 3.465, 24.111], [-4.545, 8.286, 24.092], [-2.298, 6.679, 24.099]]}}], "notes_on_the_results": {"notes": ["in 1 of its 3 cells the two crystals have mixed, so the interface isn't abrupt: the barrier there is that of the mixed layer found, and not of the contact's own crystal and face, and the interface energy includes the heat of that reaction, as far as this thin cell and short search let it go", "the search could add or remove atoms at the chemical potentials given, as if from a reservoir, and the interface energy includes what that gained; had the two crystals been their only source, with pure elements left over or the alloy's proportions shifted, the same cells would give 0.88 J/m², or less if those elements reacted in turn"]}, "run_times": ["structure search with the learned potential PET-MAD, 8 runs (103 to 163 atoms): 773 to 1,151 s each on 16 vCPUs (AMD EPYC, Intel Xeon).", "r²SCAN relaxation in our DFT code, 3 runs (159 to 163 atoms): 379 to 433 s each on 16 vCPUs (AMD EPYC, Intel Xeon).", "r²SCAN single point in our DFT code (162 atoms): 370 s on 60 vCPUs (AMD EPYC).", "r²SCAN single point in our DFT code, 2 runs (159 to 163 atoms): 130 to 144 s each on 60 vCPUs (AMD EPYC, Intel Xeon)."]}